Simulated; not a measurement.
{"formula": "MgPd8In2", "space_group": "C2/m", "property": "electric field gradients and quadrupole couplings", "method": {"name": "r²SCAN", "program": "our DFT code", "known_error": "In our tests on 74 crystals, 83 quadrupole couplings of various elements lay typically 10% from the measured ones, and within 25% four times in five, though small ones can be far off."}, "notes": ["The gradients are for atoms at rest. Vzz is the tensor's principal value of largest size. A coupling is the size of eQVzz/h, for the isotope's tabulated quadrupole moment Q (Stone, IAEA, INDC(NDS)-0833, 2021). A site's number counts its element's sites in the structure's order.", "Spin–orbit coupling is left out, which can move the gradients at and beside In. In our tests it moved some heavy elements' by next to nothing, and Bi's in Bi₂Se₃ by over half."], "caution": "Some of these results are doubtful; see the notes after them.", "values": {"sites": {"Mg": {"Vzz_1e21_V_per_m2": -0.33, "asymmetry": 0.56, "isotope": "25Mg", "quadrupole_coupling_size_MHz": 1.61, "highest_NQR_line_MHz": 0.457}, "Pd1": {"Vzz_1e21_V_per_m2": 3.47, "asymmetry": 0.01, "isotope": "105Pd", "quadrupole_coupling_size_MHz": 55.4, "highest_NQR_line_MHz": 16.6}, "Pd2": {"Vzz_1e21_V_per_m2": 2.71, "asymmetry": 0.09, "isotope": "105Pd", "quadrupole_coupling_size_MHz": 43.2, "highest_NQR_line_MHz": 12.9}, "Pd3": {"Vzz_1e21_V_per_m2": -4.91, "asymmetry": 0.75, "isotope": "105Pd", "quadrupole_coupling_size_MHz": 78.4, "highest_NQR_line_MHz": 21.6}, "Pd4": {"Vzz_1e21_V_per_m2": 3.05, "asymmetry": 0.42, "isotope": "105Pd", "quadrupole_coupling_size_MHz": 48.7, "highest_NQR_line_MHz": 14.1}, "In": {"Vzz_1e21_V_per_m2": -4.7, "asymmetry": 0.41, "Vzz_axis": "at 32° to its shortest bond (to Pd)", "isotope": "115In", "quadrupole_coupling_size_MHz": 87.7, "highest_NQR_line_MHz": 14.4}}}, "structure": {"cell": {"a": 14.108, "b": 4.099, "c": 6.331, "beta": 107.13}, "sites": [["Mg", "2a", 0, 0, 0], ["Pd", "4i", 0.0937, 0, 0.4553], ["Pd", "4i", 0.1754, 0, 0.9122], ["Pd", "4i", 0.3595, 0, 0.811], ["Pd", "4i", 0.461, 0, 0.2739], ["In", "4i", 0.2789, 0, 0.3419]], "relaxed_in": "r²SCAN", "starting_structure": "a calculated one from the Alexandria database"}, "ground_state": {"method": "r²SCAN", "program": "our DFT code", "energy_above_hull_meV_per_atom": 46, "magnetic_order": "none"}, "notes_on_the_results": {"notes": ["By Löwdin's projections, In's p orbital along the axis of Vzz holds 0.76 electrons, and the two across it 0.68 each on average. These counts move charge from anions to cations, so they compare only between sites with like neighbours, and to about 0.03 electron. In our tests an imbalance of under 0.2 electron followed the gradient poorly.", "The gradient at Pd1, Pd2, Pd3 and Pd4 is what is left of large parts that cancel. In our repeats of gradients over 0.3 × 10²¹ V/m² that passed our other checks, our DFT code's and VASP's sizes differed by over a quarter at 3 of 36 sites of Pd and 12 of 55 of Pt.", "At Mg, Pd1, Pd2, Pd3 and Pd4, a coarser mesh of k-points may change the gradient by up to a quarter, or by 0.04 × 10²¹ V/m² where it is small."]}, "run_times": {"this_property": ["Our DFT code, r²SCAN single point with electric field gradients, 2 runs (11 atoms): 13 s (560 k-points) and 25 s (1,152 k-points) on 16 vCPUs (AMD EPYC).", "Our DFT code, r²SCAN single point (11 atoms, 560 k-points): 16 s on 16 vCPUs (AMD EPYC).", "Together these used 14 vCPU-minutes."]}}